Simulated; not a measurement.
{"material": "amorphous SiO₂/largely crystalline HfO₂ with an oxide layer of 75% Ta and 25% Li", "family": "dipole layers between amorphous silica and largely crystalline hafnia", "design": {"dopant": "Li", "codopant": "Ta", "share": 75}, "added_cations_1e14_per_cm2": {"Li": 1.81, "Ta": 5.44}, "method": "Learned potentials made this structure. NEP89 quenched the two films, and PET-MAD relaxed them, and then, with every mass set to 25 u, melted the middle of the stack at 5000 K, held it at 3200 K for 4.5 ps, cooled it to 1400 K in 9 ps and then to 100 K, and relaxed it. r²SCAN at 500 eV (PAW, Γ point, dipole correction) then relaxed it for up to 12 steps, towards 0.12 eV/Å. Atoms tagged 0 stayed where the potentials put them, and those tagged 2 moved as one body. The undoped stacks' and crystalline oxides' values were calculated beforehand in the DFT code, with the same PAW files. A threshold shift is the vacuum step of a blank, which is the same stack with a layer of HfO₂, less this stack's.", "check_against_measurements": "This method missed its check: for six elements, differences between mean shifts were 0.32 V off, where 0.25 was allowed and predicting no change gives 0.44. That supports a large change's direction, and not its size. The other quantities are unchecked. No measured shift was compared for Li.", "limits": "There is no silicon channel, gate metal or fixed charge, and the layer was put at the interface by hand. The potentials have no explicit long-range electrostatics. PET-MAD's energies favour large dipoles more than r²SCAN's do, so it probably exaggerates differences between layers. The slab's free faces can set its gap. The melt's height is fixed by an assumed volume for each oxide, which the added thickness mostly repeats.", "note": "This is one small glass. Its step scatters from glass to glass by 0.6 to 1.2 V, depending on the layer, so only the mean of many is a prediction. A state's shares are as the DFT code divides it among the atoms, and another division would give other shares.", "zero_of_the_shifts": "The blank only adds HfO₂ to HfO₂, which should shift nothing, yet its vacuum step lies 0.26 ± 0.05 V from that of the stack with no layer, for an unknown cause. So the zero of these shifts is unsure by about that much, and those from the blank were mostly more negative than the measured ones.", "threshold_shift_of_all_cells_V": {"mean": -0.517, "standard_error": 0.08, "cells": 126, "mean_from_the_stack_with_no_layer": -0.257}, "r2SCAN": {"vacuum_step_hafnia_less_silica_eV": -0.617, "slab_gap_eV": 4.088, "highest_filled_state_shares": {"O": 0.95, "Si": 0.0, "Hf": 0.04, "Ta": 0.01, "Li": 0.0}, "lowest_empty_state_shares": {"O": 0.35, "Si": 0.0, "Hf": 0.13, "Ta": 0.51, "Li": 0.0}, "threshold_shift_V": -0.157, "largest_force_left_eV_per_angstrom": 0.077, "dopants": {"Li": {"effective_coordination_number": 2.79, "oxygen_bond_angstrom": 1.95, "share_of_its_oxygens_on_Si": 0.17, "share_of_its_oxygens_on_Hf": 0.5}, "Ta": {"effective_coordination_number": 5.08, "oxygen_bond_angstrom": 1.932, "share_of_its_oxygens_on_Si": 0.17, "share_of_its_oxygens_on_Hf": 0.58}}, "Si_O_Si_bridges": 45, "oxygens_on_one_Si": 6, "O_O_bonds": 0}, "structure_from_the_learned_potentials": {"cell_angstrom": [10.5, 10.5, 29.0], "elements": "O O O O O O Si O O O O Si O Si O O O O O O Si Si O O O Si O O Si Si O O Si O O O Si Si O O O Si O Si O Si O O O O O Si Si Si O O Si Si O Si O Si O Si O O O Si O O O Si O O O Hf O O O Hf Hf Hf O O O Hf Hf O O O O O O O O O O O Hf O O Hf O Hf O Hf O O Hf Hf O O Hf O O Hf Hf Hf O O O O O Hf Hf Hf O O O O O O Hf O O O Hf Hf O O Hf Hf O O O O Ta O O O Ta O Li O Ta O O Li O Ta O O O O O O Ta Ta", "tags": "100011010110110101000100011010111101001101001011100110001101101100100010121122221211212212122221111112212112212121122112222121111212211211122212111111111111111111111111", "positions_angstrom": [[9.428, 3.423, 13.904], [0.661, 9.747, 8.034], [6.392, 0.08, 5.769], [7.056, 6.276, 7.659], [9.46, 1.633, 11.525], [6.653, 4.368, 9.581], [3.548, 4.322, 8.281], [1.414, 1.232, 12.124], [1.014, 5.761, 5.411], [1.073, 9.621, 10.559], [9.854, 1.167, 15.64], [2.032, 4.522, 5.71], [4.437, 6.936, 11.4], [7.575, 8.991, 9.499], [0.21, 8.219, 5.916], [8.579, 2.068, 9.266], [8.786, 9.761, 6.759], [3.65, 5.354, 9.498], [6.623, 9.384, 8.183], [3.448, 2.837, 8.928], [7.683, 5.137, 8.59], [5.775, 7.794, 11.695], [4.848, 4.446, 7.312], [6.923, 8.059, 5.834], [3.56, 4.6, 5.058], [9.9, 6.803, 9.258], [5.06, 4.336, 11.573], [0.083, 6.417, 7.822], [1.455, 10.475, 9.23], [8.781, 2.547, 7.783], [6.686, 6.961, 12.706], [2.469, 5.264, 11.818], [1.136, 10.066, 12.126], [2.434, 9.237, 12.588], [0.452, 0.403, 5.656], [0.668, 3.66, 10.929], [10.4, 6.648, 6.212], [6.131, 1.59, 6.336], [0.605, 6.434, 10.305], [9.632, 7.85, 15.583], [1.228, 3.154, 5.261], [0.896, 5.227, 11.374], [7.602, 1.926, 6.896], [0.953, 1.858, 6.222], [9.039, 8.234, 9.258], [5.069, 4.354, 5.705], [8.74, 5.753, 9.639], [6.613, 8.023, 10.354], [6.821, 2.242, 11.173], [2.431, 1.623, 6.832], [10.278, 2.245, 7.276], [0.459, 2.07, 11.038], [8.112, 1.4, 10.638], [3.51, 1.493, 8.024], [5.62, 2.829, 5.384], [5.017, 1.381, 7.49], [6.801, 6.432, 14.21], [6.576, 3.868, 11.133], [8.871, 6.285, 5.726], [3.923, 5.436, 11.092], [0.872, 1.455, 9.591], [7.275, 6.494, 6.067], [8.369, 5.86, 14.201], [8.979, 4.75, 13.125], [2.263, 4.556, 7.322], [8.531, 4.134, 7.651], [7.818, 10.336, 10.389], [10.399, 9.663, 6.588], [6.222, 5.468, 5.312], [3.064, 0.186, 8.833], [10.299, 5.473, 12.532], [7.186, 9.444, 6.648], [1.273, 9.513, 15.96], [4.049, 10.117, 23.93], [3.544, 8.002, 14.941], [9.303, 7.283, 19.629], [9.286, 2.47, 21.928], [7.545, 7.677, 23.884], [7.551, 10.12, 23.932], [5.796, 3.718, 23.512], [9.208, 2.839, 19.837], [7.548, 1.059, 22.407], [5.477, 4.097, 17.529], [7.794, 1.225, 20.374], [4.047, 2.424, 23.879], [2.158, 8.072, 19.823], [4.052, 6.304, 22.406], [9.298, 10.44, 22.118], [7.404, 6.364, 20.196], [4.046, 4.867, 23.938], [10.431, 9.739, 13.128], [2.292, 2.464, 21.927], [0.552, 4.864, 23.942], [9.293, 7.718, 21.926], [5.8, 10.441, 22.115], [0.446, 3.768, 19.804], [5.692, 7.082, 18.091], [3.73, 0.502, 14.298], [2.176, 2.388, 19.777], [7.957, 8.795, 20.087], [0.423, 1.158, 20.295], [5.801, 8.969, 23.504], [5.794, 2.467, 21.924], [9.99, 9.735, 15.069], [7.546, 4.869, 23.942], [9.143, 10.352, 19.605], [7.812, 10.128, 15.524], [0.542, 2.422, 23.882], [9.295, 3.719, 23.516], [5.928, 7.937, 19.908], [5.8, 5.188, 22.122], [4.273, 3.057, 15.248], [7.548, 6.307, 22.412], [3.996, 7.217, 20.257], [2.905, 9.547, 18.619], [2.302, 8.966, 23.505], [0.552, 6.301, 22.41], [4.52, 0.439, 18.312], [8.744, 3.117, 16.746], [2.308, 7.713, 21.92], [7.541, 2.426, 23.885], [4.055, 7.675, 23.878], [9.3, 5.192, 22.13], [6.814, 5.379, 18.327], [4.048, 1.055, 22.404], [1.41, 5.129, 18.461], [0.724, 6.486, 20.238], [3.932, 1.262, 20.171], [8.2, 9.975, 17.812], [0.557, 7.672, 23.876], [5.846, 5.142, 14.405], [2.3, 5.186, 22.12], [9.299, 8.97, 23.51], [5.818, 9.62, 18.99], [9.266, 1.494, 18.339], [0.55, 10.113, 23.935], [6.696, 8.788, 16.932], [2.795, 8.592, 16.742], [4.709, 9.556, 16.696], [2.296, 10.438, 22.116], [0.547, 1.054, 22.409], [2.298, 3.718, 23.512], [0.096, 8.87, 19.486], [5.801, 7.716, 21.92], [7.778, 4.461, 12.061], [1.619, 2.725, 14.938], [10.249, 3.108, 15.655], [6.246, 1.361, 17.608], [10.452, 5.095, 15.655], [9.919, 5.83, 18.105], [5.955, 3.75, 15.727], [7.48, 5.193, 16.447], [2.698, 1.902, 13.638], [5.354, 9.153, 12.47], [9.147, 6.242, 16.325], [2.072, 7.145, 18.021], [7.591, 3.87, 19.434], [6.277, 2.522, 20.045], [3.043, 1.852, 17.778], [2.739, 3.191, 16.408], [2.734, 4.964, 16.786], [8.138, 7.332, 17.782], [6.684, 7.576, 15.314], [0.912, 3.318, 17.32], [2.884, 4.148, 19.389], [6.971, 2.305, 15.268], [7.972, 1.22, 16.769], [3.904, 9.346, 13.706]]}, "structure_after_r2SCAN": {"cell_angstrom": [10.5, 10.5, 29.0], "elements": "O O O O O O Si O O O O Si O Si O O O O O O Si Si O O O Si O O Si Si O O Si O O O Si Si O O O Si O Si O Si O O O O O Si Si Si O O Si Si O Si O Si O Si O O O Si O O O Si O O O Hf O O O Hf Hf Hf O O O Hf Hf O O O O O O O O O O O Hf O O Hf O Hf O Hf O O Hf Hf O O Hf O O Hf Hf Hf O O O O O Hf Hf Hf O O O O O O Hf O O O Hf Hf O O Hf Hf O O O O Ta O O O Ta O Li O Ta O O Li O Ta O O O O O O Ta Ta", "tags": "100011010110110101000100011010111101001101001011100110001101101100100010121122221211212212122221111112212112212121122112222121111212211211122212111111111111111111111111", "positions_angstrom": [[9.486, 3.422, 13.952], [0.661, 9.747, 8.034], [6.392, 0.08, 5.769], [7.056, 6.276, 7.659], [9.487, 1.63, 11.523], [6.673, 4.37, 9.601], [3.548, 4.322, 8.281], [1.455, 1.234, 12.124], [1.014, 5.761, 5.411], [1.1, 9.618, 10.589], [9.952, 1.163, 15.681], [2.032, 4.522, 5.71], [4.498, 6.9, 11.434], [7.577, 8.989, 9.509], [0.21, 8.219, 5.916], [8.588, 2.068, 9.264], [8.786, 9.761, 6.759], [3.673, 5.351, 9.501], [6.623, 9.384, 8.183], [3.448, 2.837, 8.928], [7.683, 5.137, 8.59], [5.81, 7.8, 11.736], [4.848, 4.446, 7.312], [6.923, 8.059, 5.834], [3.56, 4.6, 5.058], [9.907, 6.802, 9.263], [5.077, 4.309, 11.579], [0.083, 6.417, 7.822], [1.46, 10.462, 9.246], [8.781, 2.547, 7.783], [6.746, 7.025, 12.772], [2.488, 5.258, 11.811], [1.173, 10.071, 12.165], [2.461, 9.239, 12.647], [0.452, 0.403, 5.656], [0.692, 3.653, 10.904], [10.4, 6.648, 6.212], [6.131, 1.59, 6.336], [0.616, 6.425, 10.299], [9.726, 7.838, 15.623], [1.228, 3.154, 5.261], [0.915, 5.216, 11.368], [7.602, 1.926, 6.896], [0.953, 1.858, 6.222], [9.04, 8.231, 9.247], [5.069, 4.354, 5.705], [8.748, 5.752, 9.632], [6.634, 8.021, 10.378], [6.844, 2.237, 11.184], [2.431, 1.623, 6.832], [10.278, 2.245, 7.276], [0.489, 2.062, 11.045], [8.136, 1.402, 10.645], [3.51, 1.493, 8.024], [5.62, 2.829, 5.384], [5.017, 1.381, 7.49], [6.884, 6.453, 14.264], [6.604, 3.864, 11.157], [8.871, 6.285, 5.726], [3.951, 5.42, 11.103], [0.879, 1.443, 9.592], [7.275, 6.494, 6.067], [8.442, 5.865, 14.232], [9.016, 4.735, 13.163], [2.263, 4.556, 7.322], [8.531, 4.134, 7.651], [7.838, 10.34, 10.38], [10.399, 9.663, 6.588], [6.222, 5.468, 5.312], [3.064, 0.186, 8.833], [10.32, 5.453, 12.523], [7.186, 9.444, 6.648], [1.358, 9.501, 16.048], [4.193, 10.05, 24.031], [3.612, 7.997, 15.007], [9.445, 7.225, 19.723], [9.429, 2.403, 22.03], [7.689, 7.61, 23.986], [7.695, 10.053, 24.034], [5.94, 3.651, 23.614], [9.33, 2.778, 19.945], [7.692, 0.992, 22.509], [5.611, 4.043, 17.597], [7.948, 1.155, 20.472], [4.191, 2.357, 23.981], [2.302, 7.997, 19.916], [4.195, 6.237, 22.508], [9.442, 10.373, 22.22], [7.554, 6.307, 20.283], [4.19, 4.8, 24.039], [10.48, 9.765, 13.19], [2.435, 2.397, 22.029], [0.696, 4.797, 24.044], [9.437, 7.651, 22.028], [5.944, 10.374, 22.217], [0.569, 3.7, 19.852], [5.833, 7.013, 18.197], [3.79, 0.487, 14.361], [2.306, 2.328, 19.888], [8.108, 8.744, 20.167], [0.56, 1.105, 20.388], [5.945, 8.902, 23.606], [5.938, 2.4, 22.026], [10.075, 9.732, 15.147], [7.69, 4.802, 24.043], [9.291, 10.291, 19.673], [7.892, 10.127, 15.611], [0.686, 2.355, 23.984], [9.439, 3.652, 23.618], [6.078, 7.872, 20.004], [5.944, 5.121, 22.224], [4.356, 3.066, 15.286], [7.692, 6.24, 22.514], [4.141, 7.161, 20.352], [3.027, 9.488, 18.72], [2.446, 8.899, 23.606], [0.696, 6.234, 22.511], [4.643, 0.38, 18.424], [8.857, 3.095, 16.815], [2.451, 7.646, 22.022], [7.685, 2.359, 23.986], [4.199, 7.608, 23.979], [9.444, 5.125, 22.231], [6.947, 5.315, 18.404], [4.192, 0.988, 22.506], [1.532, 5.074, 18.535], [0.874, 6.416, 20.32], [4.075, 1.194, 20.271], [8.381, 9.926, 17.868], [0.701, 7.605, 23.978], [5.924, 5.166, 14.448], [2.444, 5.119, 22.221], [9.443, 8.904, 23.611], [5.956, 9.549, 19.064], [9.39, 1.466, 18.424], [0.694, 10.046, 24.037], [6.825, 8.782, 17.031], [2.887, 8.569, 16.828], [4.813, 9.514, 16.791], [2.44, 10.371, 22.218], [0.691, 0.987, 22.511], [2.442, 3.651, 23.614], [0.236, 8.803, 19.576], [5.945, 7.65, 22.022], [7.801, 4.451, 12.099], [1.709, 2.706, 14.989], [10.348, 3.11, 15.702], [6.39, 1.289, 17.742], [10.54, 5.088, 15.711], [10.05, 5.812, 18.163], [6.039, 3.769, 15.778], [7.582, 5.173, 16.505], [2.831, 1.941, 13.692], [5.35, 9.17, 12.46], [9.236, 6.241, 16.392], [2.209, 7.097, 18.093], [7.72, 3.807, 19.526], [6.419, 2.417, 20.14], [3.171, 1.796, 17.864], [2.841, 3.122, 16.482], [2.872, 4.892, 16.886], [8.261, 7.306, 17.86], [6.801, 7.565, 15.403], [1.015, 3.289, 17.355], [2.996, 4.087, 19.488], [7.041, 2.3, 15.388], [8.091, 1.21, 16.861], [3.944, 9.336, 13.76]]}, "run_times": ["melt and quench of 2 cells with the learned potential PET-MAD, 64 runs (168 atoms): 2,199 to 11,601 s each on 4 vCPUs (AMD EPYC, Intel Xeon).", "r²SCAN relaxation, 127 runs (168 atoms): 124 to 690 s each on 16 vCPUs (AMD EPYC, Intel Xeon).", "HSE06 single point, 4 runs (168 atoms): 436 to 1,161 s each on 16 vCPUs (AMD EPYC, Intel Xeon)."]}